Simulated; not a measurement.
{"formula": "Bi12SiO20", "space_group": "I23", "property": "the elastic constants, and the bulk, shear and Young's moduli, in a hybrid", "method": {"name": "small strains in a hybrid, starting from the crystal as relaxed in r²SCANh", "program": "dft", "run_in": "r²SCANh", "as_run": ["The DFT code strained the relaxed crystal in r²SCANh. Its stresses are corrected for a coarse k-mesh by runs of r²SCAN."], "in_general": "The crystal is strained slightly along each independent direction, in the hybrid that relaxed it and its own magnetic order. Each cell's atoms are relaxed on a coarse k-mesh, and r²SCAN's change of stress on a fine one corrects for that, except in a magnetic or correlated insulator, or where a strain nearly closes r²SCAN's gap. The moduli are Hill's means at 0 K. The DFT code relaxes the crystal and each strained cell's atoms, and gives the stresses. Our own scripts combine them and fit the constants."}, "notes": ["The DFT code strained the relaxed crystal in r²SCANh. Its stresses are corrected for a coarse k-mesh by runs of r²SCAN."], "structure": {"cell": {"a": 10.127}, "sites": [["Bi", "24f", 0.0167, 0.1758, 0.3177], ["Si", "2a", 0, 0, 0], ["O", "8c", 0.1965, 0.1965, 0.1965], ["O", "8c", 0.4061, 0.4061, 0.4061], ["O", "24f", 0.0142, 0.3661, 0.7491]], "relaxed_in": "r²SCANh", "starting_structure": "a measured one from the Crystallography Open Database"}, "values": {"bulk_modulus_in_GPa": 65, "shear_modulus_in_GPa": 31, "Young's_modulus_in_GPa": 79}, "notes_on_the_results": {"notes": ["Elastic constants in GPa (atoms relaxed under strains of about 1%): C₁₁ = 133, C₁₂ = 30.7, C₄₄ = 21.5.", "A polycrystal, by Hill's mean: bulk modulus 64.7 GPa, shear modulus 30.6 GPa, Young's modulus 79.4 GPa, Poisson's ratio 0.30.", "Held at the hybrid's lattice and not its own, and with its atoms relaxed, r²SCAN gives a bulk modulus of 65.7 GPa and a shear modulus of 32.5 GPa."]}, "run_times": {"this_calculation": ["r²SCAN relaxation in a fixed cell for the elastic constants, 3 runs (33 atoms, 32 k-points): from 91 s (7 steps) to 3.4 min (9 steps) on 16 vCPUs (Intel Xeon), summing to 8.3 min.", "r²SCANh relaxation in a fixed cell for the elastic constants, 2 runs (33 atoms, 2×2×2 k-mesh): 10 min (8 steps) and 12 min (10 steps) on 16 vCPUs (AMD EPYC).", "r²SCAN single point for the elastic constants, 2 runs (33 atoms, 2×2×2 k-mesh): 17 to 18 s each on 4 vCPUs (Intel Xeon).", "r²SCAN single point for the elastic constants, 2 runs (33 atoms, 32 k-points): 15 to 16 s each on 16 vCPUs.", "Together these used 8.4 vCPU-hours."]}}